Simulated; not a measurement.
{"formula": "CaHf4N5", "space_group": "R-3m", "property": "relaxed structure and formation energy", "method": {"name": "r²SCAN", "program": "dft", "known_error": "On compounds other than oxides and halides in our tests, it missed measured formation enthalpies by 0.06 eV per atom and volumes by 1.6% on average. Its competing phases and elements may have used one too. Put on one zero, their energies agreed within 0.13 meV per atom in nine of ten, but about one magnetic run in fifty ended in another state."}, "notes": ["A learned potential took the relaxation's first steps, and DFT finished it. No distortion of lower symmetry was looked for, except any that an order of spins or orbitals brings, so the crystal may be unstable against one.", "The values with spin–orbit coupling rest on a further run, with no atom moved. All the others leave it out.", "The hull is built from a list of measured and predicted phases of these elements, in the same method. Most of those were relaxed by a learned potential and then loosely by DFT, which in a few left the potential's cell as it was.", "In our tests the cohesive energies of 22 transition metals missed by 0.4 eV per atom on average, and a compound carries its elements' errors in proportion.", "The states at the Fermi level are averaged over about 0.1 eV.", "A label such as Hf1 counts that element's sites, in the structure's order.", "The formation energy is relative to fcc Ca, hcp Hf and N₂ molecules.", "Our list of phases has no other structure of this formula, so none was compared."], "values": {"formation_energy_eV_per_atom": -1.866, "energy_above_hull_meV_per_atom": 18, "cohesive_energy_eV_per_atom": 7.01, "band_gap_eV": 0.0, "states_at_fermi_level_per_eV_per_atom": 0.25, "unenhanced_sommerfeld_coefficient_mJ_per_K2_per_mol_of_atoms": 0.59, "density_g_per_cm3": 11.31, "volume_Å3_per_atom": 12.1, "magnetic_order": "none", "formation_energy_with_spin_orbit_eV_per_atom": -1.861, "band_gap_with_spin_orbit_eV": 0.0, "states_at_fermi_level_with_spin_orbit_per_eV_per_atom": 0.26, "dimensions_of_bonding": 3, "is_polar": false, "nearest_neighbours_Å": {"Hf–N": 2.2, "Ca–N": 2.46}, "neighbours": {"Ca": "6 N at 2.46 Å [CaN₆ octahedron, angles 82 to 98°]", "Hf1": "6 N (3 at 2.26 and 3 at 2.28 Å) and 12 Hf (3 at 3.18 and 9 at 3.23 Å) [HfN₆ octahedron]", "Hf2": "6 N (3 at 2.20 and 3 at 2.29 Å) and 9 Hf at 3.23 Å [HfN₆ octahedron, angles 88 to 94°]", "N1": "6 Hf at 2.26 Å", "N2": "6 Hf (3 at 2.28 and 3 at 2.29 Å)", "N3": "3 Hf at 2.20 Å and 3 Ca at 2.46 Å"}, "shortest_distances_of_other_pairs_Å": {"Ca–Ca": 3.23, "Ca–Hf": 3.34}, "lowest_mixture_of_other_formulas": [{"formula": "CaHf2N3", "space_group": "P-3m1", "share_of_atoms": 0.6, "formation_energy_eV_per_atom": -1.861, "structure_is_from": "our own calculations"}, {"formula": "HfN", "space_group": "P6_3/mmc", "share_of_atoms": 0.4, "formation_energy_eV_per_atom": -1.918, "structure_is_from": "OQMD"}], "energy_above_that_mixture_meV_per_atom": 18}, "structure": {"cell": {"a": 3.229, "c": 40.2}, "sites": [["Ca", "3a", 0, 0, 0], ["Hf", "6c", 0, 0, 0.1987], ["Hf", "6c", 0, 0, 0.4023], ["N", "3b", 0, 0, 0.5], ["N", "6c", 0, 0, 0.1019], ["N", "6c", 0, 0, 0.2934]], "relaxed_in": "r²SCAN", "before_relaxation": {"source": "a calculated one, made by putting other elements into a structure from the Materials Project or the Crystallography Open Database and relaxing it with the learned potential PET-OMat", "space_group": "R-3m", "cell": {"a": 3.24, "c": 40.231}, "sites": [["Ca", "3a", 0, 0, 0], ["Hf", "6c", 0, 0, 0.1987], ["Hf", "6c", 0, 0, 0.4025], ["N", "3b", 0, 0, 0.5], ["N", "6c", 0, 0, 0.1021], ["N", "6c", 0, 0, 0.2932]]}}, "notes_on_the_results": {"notes": ["Through its 6 N, Ca shares edges with 6 Ca and 6 Hf, and corners with 6 Hf. Through its 6 N, Hf1 shares edges with 12 Hf, and corners with 6 Hf (Hf–N–Hf 180°). Through its 6 N, Hf2 shares edges with 3 Ca and 9 Hf, and corners with 3 Ca and 3 Hf (Hf–N–Hf 180°).", "The HfN in the mixture lies 39 meV per atom below a measured form, which is in space group Fm-3m (COD 1539063).", "No lower state came from starting with parallel spins."]}, "run_times": {"relaxation_and_ground_state": ["The learned potential PET-MAD, first guess at the structure, which DFT may not use (10 atoms): 17 s on 4 vCPUs (AMD EPYC).", "r²SCAN single point, 5 runs (10 atoms): from 5 s (100 k-points, spin-polarised) to 18 s (289 k-points, spin-polarised, light settings) on 4 vCPUs, summing to 50 s.", "r²SCAN relaxation (10 atoms, 361 k-points, 5 steps): 20 s on 4 vCPUs (Intel Xeon Platinum 8488C).", "r²SCAN single point with band energies (10 atoms, 400 k-points, bands at 165 k-points): 23 s on 4 vCPUs (Intel Xeon 6975P-C).", "r²SCAN single point with density of states (10 atoms, 196 k-points, 1,568-point k-mesh for the density of states): 12 s on 4 vCPUs (Intel Xeon 6975P-C).", "r²SCAN+SOC single point with density of states (10 atoms, 196 k-points, 1,568-point k-mesh for the density of states): 38 s on 16 vCPUs (AMD EPYC).", "Together these used 18 vCPU-minutes."]}}